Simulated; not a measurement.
{"formula": "CoPd5Cu6", "space_group": "Immm", "property": "Bader charges", "method": {"name": "r²SCAN, with Bader's analysis of the density", "program": "our DFT code", "known_error": "In our tests on over 100 crystals, our DFT code's and VASP's mean charges of an element differed by 0.01 e in the median, and by about 0.3 e at most, in perchlorates, where our DFT code's match a calculation with all the electrons."}, "notes": ["Sites are numbered by element in the order of the structure's list, and are given only where an element's atoms differ by 0.05 e or more.", "A Bader charge is not an oxidation state: in a salt it's usually smaller, and in an alloy it also counts how the atoms share the space.", "Our own script averages the atoms' charges, and gives any maximum of the density on a bond between two like atoms of a non-metal or metalloid to those atoms.", "Electrons between the atoms, as in an electride, count as an atom's unless the density has a maximum there.", "The remaining notes are on the crystal's structure and ground state.", "r²SCAN puts the magnetic metals Cr, Fe and Co too low in energy beside many of their compounds, so one that has been made can seem unstable, most of all where that element is among its competing phases.", "r²SCAN can give a metal moments that are too large, or that the real one lacks, and can choose the wrong order."], "caution": "The crystal's structure or ground state is in some doubt; see the notes after the results.", "values": {"mean_charges_e": {"Co": 0.33, "Pd": -0.3, "Cu": 0.19}, "charges_of_unlike_sites_e": {"Pd1": -0.32, "Pd2": -0.26, "Pd3": -0.32}, "mean_basin_volumes_Å3": {"Co": 11.6, "Pd": 15.6, "Cu": 11.0}}, "structure": {"cell": {"a": 4.198, "b": 5.912, "c": 12.574}, "sites": [["Co", "2a", 0, 0, 0], ["Pd", "2d", 0.5, 0, 0.5], ["Pd", "4i", 0, 0, 0.3353], ["Pd", "4j", 0.5, 0, 0.1699], ["Cu", "4h", 0, 0.262, 0.5], ["Cu", "8l", 0, 0.2435, 0.1633]], "relaxed_in": "r²SCAN", "starting_structure": "a calculated one from the Alexandria database"}, "ground_state": {"method": "r²SCAN", "program": "our DFT code", "energy_above_hull_meV_per_atom": 39, "magnetic_order": "antiferromagnetic"}, "notes_on_the_results": {"notes": ["The remaining notes are on the crystal's structure and ground state.", "The crystal's relaxation moved far from the starting structure."]}, "run_times": {"this_property": ["Our DFT code, r²SCAN single point with Bader charges (24 atoms, 400 k-points, spin-polarised): 5.3 min on 16 vCPUs (Intel Xeon)."]}}